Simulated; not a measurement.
{"formula": "U(P2S6)2", "space_group": "I4_1/a", "property": "orbital make-up of the electronic states", "method": {"name": "r²SCAN+rVV10, with Löwdin's projections of the states", "program": "our DFT code", "known_error": "In our tests on 61 crystals, our DFT code and VASP agreed within 0.05 eV on a centre and 1 point on a share nine times in ten, but another choice of orbitals often changes a share by 10 to 60% of itself, and typically moves a centre by 0.1 eV, or by 0.3 for an early metal's d and 0.7 for a metal's p."}, "notes": ["Our DFT code projects the states on free atoms' orbitals, made orthogonal by Löwdin's method, and our own script averages over energy, so counts and shares are approximate.", "A shell's centre is the mean energy of the middle 80% of its filled states, over all its element's atoms, and its marks are the means around their 10% and 90% points. Its count includes its share of the bonds, so a formally empty shell has one too.", "Energies are from the valence-band top, and states are counted down to −12 eV, or −17 for U 6d, P 3p and S 3p. A shell may have gaps between its marks, so its centre is a mean and needn't be a level. Weight in a distant band can pull a mark far out, and the centre too.", "In reality the 5f states of U are much changed by spin–orbit coupling and by correlation, which are left out, so their figures are only a rough guide.", "The shares of the highest filled and the lowest empty state are means over any states that are degenerate with them. Those within 0.3 eV can differ, since a flatter band nearby can outweigh that state.", "The rest of the states lies in shells that aren't named, such as most elements' outer s, or in no orbital, as between the atoms. Most metals' empty p shells aren't projected on, so their neighbours' counts and shares take in part of that weight.", "The d shell of U is wide enough to take in part of the neighbours' states, so its weight in the filled states can be too high.", "The remaining notes are on the crystal's structure and ground state.", "A partly filled 5f shell has several states in r²SCAN, and a calculation can end in one that is up to 0.1 eV per atom above the lowest, with another gap and another ranking of the magnetic orders.", "The ground state's moments on uranium are the spins alone, without the orbital moments that spin–orbit coupling brings. The real moments on uranium, and their order, may be quite different, or they may vanish.", "r²SCAN puts the filled 5f levels of uranium too high and the empty ones too low, so the real gap may be much wider than r²SCAN's.", "With spin–orbit coupling a gap in r²SCAN+rVV10 is usually too narrow, so it needn't be nearer the real one than the gap without.", "r²SCAN+rVV10 can choose the wrong magnetic order, or give one to a crystal that really has none."], "caution": "The crystal's structure or ground state is in some doubt; see the notes after the results.", "structure": {"origin_choice": 2, "cell": {"a": 12.915, "c": 9.859}, "sites": [["U", "4a", 0, 0.25, 0.125], ["P", "16f", 0.0054, 0.0661, 0.3805], ["S", "16f", 0.0654, 0.4175, 0.5741], ["S", "16f", 0.082, 0.3687, 0.9029], ["S", "16f", 0.0955, 0.4305, 0.2272]], "relaxed_in": "r²SCAN+rVV10", "starting_structure": "a calculated one from the Materials Project"}, "values": {"filled_shells": {"U 6d": {"electrons_per_atom": 2.3, "centre_eV": null, "lower_mark_eV": null, "upper_mark_eV": -1.5}, "U 5f": {"electrons_per_atom": 2.8, "centre_eV": -0.57, "lower_mark_eV": -2.3, "upper_mark_eV": 0.0}, "P 3p": {"electrons_per_atom": 2.8, "centre_eV": null, "lower_mark_eV": null, "upper_mark_eV": -4.0}, "S 3p": {"electrons_per_atom": 4.4, "centre_eV": -2.98, "lower_mark_eV": -6.7, "upper_mark_eV": -1.1}}, "shares_within_0.3_eV_of_the_valence_band_top_percent": {"U 5f": 87, "S 3p": 10, "U 6d": 1, "the rest": 2}, "shares_within_0.3_eV_of_the_conduction_band_bottom_percent": {"U 5f": 87, "S 3p": 8, "U 6d": 2, "P 3p": 1, "the rest": 3}, "shares_of_the_highest_filled_state_percent": {"U 5f": 82, "S 3p": 15, "U 6d": 1, "the rest": 2}, "shares_of_the_lowest_empty_state_percent": {"U 5f": 88, "S 3p": 6, "U 6d": 2, "P 3p": 1, "the rest": 3}, "other_spins_edge_below_the_valence_band_top_eV": 0.64, "other_spins_edge_above_the_conduction_band_bottom_eV": 0.83, "top_and_bottom_have_opposite_spins": false}, "ground_state": {"method": "r²SCAN+rVV10", "program": "our DFT code", "energy_above_hull_meV_per_atom": 0, "magnetic_order": "ferromagnetic", "kind_of_order_is_decided_in_this_method": false}, "notes_on_the_results": {"notes": ["Part of U 6d lies far down, among the s bands, which pull its lower mark down to −13.4 eV, and can pull its centre too, which comes out at −4.53 eV, so neither is given as a value.", "Part of P 3p lies far down, among the s bands, which pull its lower mark down to −13.9 eV, and can pull its centre too, which comes out at −7.92 eV, so neither is given as a value.", "The remaining notes are on the crystal's structure and ground state.", "The magnetic order is undecided, since the lowest states are too close to rank with confidence.", "A distortion to a lower symmetry strains the crystal by up to 0.3% and shifts atoms by up to 0.02 Å, which is averaged out in the structure that is given."]}, "run_times": {"this_property": ["Our DFT code, r²SCAN+rVV10 single point with density of states (34 atoms, 4×4×4 k-mesh, 7×7×7 k-mesh for the density of states, spin-polarised): 6.5 min on 16 vCPUs (AMD EPYC)."]}}